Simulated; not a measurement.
{"material": "amorphous SiO₂/largely crystalline HfO₂ with an oxide layer of 50% Be and 50% Ce", "family": "dipole layers between amorphous silica and largely crystalline hafnia", "design": {"dopant": "Be", "codopant": "Ce", "share": 50}, "added_cations_1e14_per_cm2": {"Be": 3.63, "Ce": 3.63}, "method": "Learned potentials made this structure. NEP89 quenched the two films, and PET-MAD relaxed them, and then, with every mass set to 25 u, melted the middle of the stack at 5000 K, held it at 3200 K for 4.5 ps, cooled it to 1400 K in 9 ps and then to 100 K, and relaxed it. r²SCAN at 500 eV (PAW, Γ point, dipole correction) then relaxed it for up to 12 steps, towards 0.12 eV/Å. Atoms tagged 0 stayed where the potentials put them, and those tagged 2 moved as one body. The undoped stacks' and crystalline oxides' values were calculated beforehand in the DFT code, with the same PAW files. A threshold shift is the vacuum step of a blank, which is the same stack with a layer of HfO₂, less this stack's.", "check_against_measurements": "This method missed its check: for six elements, differences between mean shifts were 0.32 V off, where 0.25 was allowed and predicting no change gives 0.44. That supports a large change's direction, and not its size. The other quantities are unchecked. No measured shift was compared for Be. No measured shift was compared for Ce.", "limits": "There is no silicon channel, gate metal or fixed charge, and the layer was put at the interface by hand. The potentials have no explicit long-range electrostatics. PET-MAD's energies favour large dipoles more than r²SCAN's do, so it probably exaggerates differences between layers. The slab's free faces can set its gap. The melt's height is fixed by an assumed volume for each oxide, which the added thickness mostly repeats.", "note": "This is one small glass. Its step scatters from glass to glass by 0.6 to 1.2 V, depending on the layer, so only the mean of many is a prediction. A state's shares are as the DFT code divides it among the atoms, and another division would give other shares.", "zero_of_the_shifts": "The blank only adds HfO₂ to HfO₂, which should shift nothing, yet its vacuum step lies 0.26 ± 0.05 V from that of the stack with no layer, for an unknown cause. So the zero of these shifts is unsure by about that much, and those from the blank were mostly more negative than the measured ones.", "threshold_shift_of_all_cells_V": {"mean": -0.338, "standard_error": 0.061, "cells": 125, "mean_from_the_stack_with_no_layer": -0.088}, "r2SCAN": {"vacuum_step_hafnia_less_silica_eV": -0.932, "slab_gap_eV": 0.804, "highest_filled_state_shares": {"O": 0.95, "Si": 0.0, "Hf": 0.05, "Be": 0.0, "Ce": 0.0}, "lowest_empty_state_shares": {"O": 0.03, "Si": 0.0, "Hf": 0.0, "Be": 0.0, "Ce": 0.97}, "threshold_shift_V": -0.974, "largest_force_left_eV_per_angstrom": 0.479, "dopants": {"Be": {"effective_coordination_number": 3.43, "oxygen_bond_angstrom": 1.584, "share_of_its_oxygens_on_Si": 0.42, "share_of_its_oxygens_on_Hf": 0.5}, "Ce": {"effective_coordination_number": 4.91, "oxygen_bond_angstrom": 2.216, "share_of_its_oxygens_on_Si": 0.37, "share_of_its_oxygens_on_Hf": 0.63}}, "Si_O_Si_bridges": 38, "oxygens_on_one_Si": 20, "O_O_bonds": 0}, "structure_from_the_learned_potentials": {"cell_angstrom": [10.5, 10.5, 29.0], "elements": "O O O O O Si O Si O O O O Si O Si O Si O Si O O O O Si O Si Si Si O Si O O O Si O Si Si O Si Si O O Si O O Si O Si O O O O O O O Si Si O O O O Si O O O O O O Si O O Si O Hf O O O O Hf Hf O O Hf O O Hf O O Hf O Hf O O O O O Hf O Hf O O O O O O O Hf O O O Hf Hf Hf O O Hf O Hf Hf O O O Hf Hf Hf O O O O O O Hf Hf Hf O O Hf O O O O O O Hf Be O Be Ce Ce O O Be O O Be O O O Ce Ce O O O O", "tags": "00010111010101100110000000010110111000000010110111001100010111111011110112222121121122112121222212112222122121122112121222111122211211121111121211111111111111111111", "positions_angstrom": [[1.98, 3.914, 8.065], [7.871, 2.614, 8.183], [5.545, 5.747, 6.687], [5.391, 8.164, 10.617], [4.013, 0.08, 6.107], [6.931, 0.828, 10.558], [5.947, 4.39, 10.817], [4.398, 5.284, 16.865], [9.98, 6.447, 5.306], [3.048, 2.732, 15.173], [4.756, 4.007, 8.455], [6.723, 0.371, 12.073], [0.583, 4.335, 8.795], [7.071, 9.96, 9.694], [3.831, 8.218, 11.091], [0.914, 9.46, 9.045], [7.845, 2.907, 6.568], [3.567, 3.349, 10.696], [2.24, 10.206, 9.589], [8.814, 4.104, 6.047], [8.344, 1.584, 5.733], [6.611, 7.559, 8.364], [1.002, 4.284, 5.652], [5.262, 9.753, 6.723], [1.362, 9.98, 6.531], [8.335, 0.04, 6.255], [10.143, 5.045, 6.146], [8.055, 5.788, 13.329], [5.351, 8.254, 6.1], [9.898, 4.657, 11.284], [0.649, 4.405, 17.397], [2.798, 0.661, 8.359], [3.298, 6.738, 11.475], [6.777, 0.241, 13.688], [3.594, 9.322, 12.26], [9.176, 7.733, 5.944], [5.084, 4.227, 6.885], [10.095, 8.07, 7.241], [2.203, 3.553, 6.477], [0.196, 9.522, 7.596], [6.27, 3.27, 6.317], [4.989, 9.603, 8.31], [4.171, 2.56, 16.304], [9.394, 0.018, 7.51], [1.784, 7.433, 20.04], [5.005, 3.346, 9.948], [2.123, 1.965, 6.172], [6.07, 4.855, 12.365], [8.263, 6.419, 14.756], [8.64, 4.187, 10.39], [6.756, 10.362, 6.594], [8.835, 9.25, 5.326], [2.384, 0.135, 13.84], [3.948, 8.182, 14.541], [10.26, 2.956, 8.968], [2.582, 0.539, 6.76], [6.294, 7.138, 6.817], [3.084, 8.839, 9.824], [7.734, 7.048, 6.136], [6.682, 6.426, 12.605], [8.375, 1.58, 10.465], [1.295, 0.361, 15.048], [9.448, 5.802, 12.407], [4.663, 4.668, 13.101], [2.019, 0.49, 10.963], [10.331, 5.324, 7.748], [5.761, 1.877, 10.028], [0.63, 5.111, 10.246], [8.755, 2.798, 9.506], [5.106, 1.297, 16.268], [3.7, 4.014, 6.069], [6.024, 8.792, 9.272], [3.296, 2.568, 17.765], [1.873, 7.38, 22.167], [5.37, 0.697, 23.695], [0.122, 1.01, 21.868], [5.369, 3.504, 23.632], [5.077, 3.899, 16.386], [8.873, 2.13, 22.162], [5.753, 0.26, 17.821], [8.648, 7.698, 20.028], [1.87, 0.697, 23.69], [1.471, 3.857, 15.588], [5.879, 9.078, 16.79], [5.374, 8.757, 23.641], [5.374, 7.381, 22.171], [9.924, 9.604, 17.807], [2.018, 2.241, 20.008], [3.623, 10.045, 23.266], [1.819, 4.775, 19.69], [0.124, 10.047, 23.264], [8.923, 2.36, 20.041], [3.622, 1.011, 21.874], [8.873, 5.944, 23.692], [5.368, 5.943, 23.694], [7.126, 8.789, 21.689], [10.451, 8.54, 19.469], [0.122, 6.263, 21.872], [2.027, 0.892, 18.324], [5.17, 7.699, 20.025], [1.871, 5.943, 23.688], [3.622, 6.264, 21.872], [1.869, 3.504, 23.627], [7.122, 6.265, 21.879], [7.058, 1.75, 18.426], [3.616, 3.533, 21.677], [0.12, 4.793, 23.257], [7.072, 9.664, 18.983], [0.122, 8.784, 21.686], [9.168, 4.697, 19.176], [9.037, 9.274, 15.965], [3.618, 4.794, 23.258], [5.371, 2.129, 22.165], [0.458, 1.829, 15.077], [2.819, 5.347, 16.379], [7.124, 10.047, 23.27], [5.38, 2.881, 19.999], [1.871, 2.129, 22.159], [8.89, 0.768, 18.603], [1.876, 8.755, 23.636], [8.871, 3.505, 23.631], [0.117, 3.535, 21.674], [1.925, 6.18, 18.211], [3.562, 3.61, 19.594], [0.196, 3.513, 19.455], [0.168, 1.81, 18.232], [7.12, 3.538, 21.679], [7.122, 1.014, 21.881], [8.874, 8.756, 23.644], [5.31, 10.196, 14.088], [0.156, 7.015, 17.961], [7.12, 4.794, 23.263], [7.277, 3.537, 19.403], [3.402, 8.715, 19.546], [4.027, 0.039, 18.796], [8.877, 0.698, 23.692], [8.86, 2.338, 15.322], [2.059, 0.28, 16.469], [8.175, 7.634, 16.92], [8.523, 0.65, 16.464], [1.617, 9.871, 19.487], [3.631, 8.787, 21.685], [8.279, 3.455, 16.822], [8.874, 7.383, 22.172], [2.496, 10.457, 12.27], [0.164, 9.686, 14.955], [0.08, 4.527, 13.541], [5.838, 7.961, 14.858], [9.035, 5.458, 17.008], [9.166, 10.142, 20.188], [7.422, 1.63, 14.202], [3.828, 9.605, 13.834], [1.54, 4.97, 13.926], [0.151, 3.641, 12.257], [7.887, 9.198, 20.267], [3.196, 7.697, 17.912], [6.924, 5.287, 18.422], [5.395, 6.455, 16.45], [2.78, 4.783, 12.052], [6.525, 7.412, 18.372], [4.124, 5.218, 18.495], [9.918, 4.144, 14.9], [7.419, 4.258, 13.154], [7.701, 9.503, 14.339]]}, "structure_after_r2SCAN": {"cell_angstrom": [10.5, 10.5, 29.0], "elements": "O O O O O Si O Si O O O O Si O Si O Si O Si O O O O Si O Si Si Si O Si O O O Si O Si Si O Si Si O O Si O O Si O Si O O O O O O O Si Si O O O O Si O O O O O O Si O O Si O Hf O O O O Hf Hf O O Hf O O Hf O O Hf O Hf O O O O O Hf O Hf O O O O O O O Hf O O O Hf Hf Hf O O Hf O Hf Hf O O O Hf Hf Hf O O O O O O Hf Hf Hf O O Hf O O O O O O Hf Be O Be Ce Ce O O Be O O Be O O O Ce Ce O O O O", "tags": "00010111010101100110000000010110111000000010110111001100010111111011110112222121121122112121222212112222122121122112121222111122211211121111121211111111111111111111", "positions_angstrom": [[1.98, 3.914, 8.065], [7.871, 2.614, 8.183], [5.545, 5.747, 6.687], [5.395, 8.128, 10.575], [4.013, 0.08, 6.107], [6.952, 0.854, 10.6], [5.953, 4.455, 10.833], [4.78, 4.645, 16.621], [9.98, 6.447, 5.306], [3.335, 2.038, 15.246], [4.756, 4.007, 8.455], [6.752, 0.403, 12.115], [0.583, 4.335, 8.795], [7.056, 9.986, 9.72], [3.833, 8.141, 11.004], [0.914, 9.46, 9.045], [7.845, 2.907, 6.568], [3.609, 3.372, 10.73], [2.253, 10.183, 9.575], [8.814, 4.104, 6.047], [8.344, 1.584, 5.733], [6.611, 7.559, 8.364], [1.002, 4.284, 5.652], [5.262, 9.753, 6.723], [1.362, 9.98, 6.531], [8.335, 0.04, 6.255], [10.143, 5.045, 6.146], [8.126, 6.1, 13.141], [5.351, 8.254, 6.1], [9.809, 4.779, 11.258], [1.121, 3.711, 17.515], [2.798, 0.661, 8.359], [3.304, 6.653, 11.376], [6.818, 0.06, 13.701], [3.592, 9.169, 12.22], [9.176, 7.733, 5.944], [5.084, 4.227, 6.885], [10.095, 8.07, 7.241], [2.203, 3.553, 6.477], [0.196, 9.522, 7.596], [6.27, 3.27, 6.317], [4.989, 9.603, 8.31], [4.571, 1.911, 16.275], [9.394, 0.018, 7.51], [2.342, 6.79, 20.012], [5.047, 3.385, 9.957], [2.123, 1.965, 6.172], [6.106, 4.981, 12.359], [8.489, 6.855, 14.488], [8.611, 4.237, 10.31], [6.756, 10.362, 6.594], [8.835, 9.25, 5.326], [2.321, -0.19, 13.819], [3.864, 8.04, 14.566], [10.26, 2.956, 8.968], [2.582, 0.539, 6.76], [6.294, 7.138, 6.817], [3.08, 8.791, 9.759], [7.734, 7.048, 6.136], [6.618, 6.6, 12.542], [8.396, 1.6, 10.476], [1.323, -0.219, 15.12], [9.337, 6.132, 12.038], [4.698, 4.79, 13.11], [2.055, 0.419, 10.98], [10.331, 5.324, 7.748], [5.793, 1.922, 10.076], [0.653, 5.054, 10.274], [8.755, 2.816, 9.503], [5.53, 0.664, 16.349], [3.7, 4.014, 6.069], [6.042, 8.804, 9.262], [3.78, 1.958, 17.758], [2.424, 6.68, 22.161], [5.921, -0.003, 23.689], [0.673, 0.31, 21.862], [5.92, 2.804, 23.627], [5.455, 3.261, 16.132], [9.424, 1.43, 22.156], [6.385, -0.441, 17.775], [9.237, 6.96, 20.046], [2.421, -0.003, 23.684], [1.772, 3.166, 15.673], [6.697, 8.449, 16.531], [5.925, 8.057, 23.635], [5.925, 6.681, 22.165], [10.164, 8.843, 17.7], [2.584, 1.578, 19.982], [4.174, 9.345, 23.26], [2.402, 4.147, 19.708], [0.675, 9.347, 23.258], [9.512, 1.677, 20.031], [4.173, 0.311, 21.869], [9.424, 5.244, 23.686], [5.919, 5.243, 23.688], [7.678, 8.089, 21.684], [10.902, 7.9, 19.405], [0.673, 5.563, 21.867], [2.596, 0.217, 18.269], [5.626, 6.903, 20.046], [2.422, 5.243, 23.682], [4.173, 5.564, 21.866], [2.42, 2.804, 23.621], [7.673, 5.565, 21.873], [7.521, 0.856, 18.744], [4.167, 2.833, 21.671], [0.671, 4.093, 23.251], [7.329, 8.682, 18.988], [0.673, 8.084, 21.68], [9.726, 4.077, 19.392], [8.977, 8.51, 15.859], [4.169, 4.094, 23.253], [5.922, 1.429, 22.16], [0.583, 1.292, 15.264], [3.17, 4.712, 16.287], [7.675, 9.347, 23.265], [5.927, 2.344, 19.947], [2.422, 1.429, 22.153], [9.455, 0.102, 18.539], [2.427, 8.055, 23.63], [9.422, 2.805, 23.625], [0.668, 2.835, 21.668], [2.519, 5.56, 18.258], [4.109, 2.99, 19.569], [0.764, 2.807, 19.499], [0.732, 1.108, 18.245], [7.671, 2.838, 21.674], [7.674, 0.314, 21.875], [9.425, 8.056, 23.638], [5.304, 10.013, 14.012], [0.739, 6.366, 17.97], [7.672, 4.094, 23.258], [7.848, 2.815, 19.385], [3.93, 8.089, 19.59], [4.571, -0.673, 18.682], [9.428, -0.002, 23.686], [9.02, 1.764, 15.578], [2.251, -0.392, 16.434], [8.645, 6.759, 17.07], [8.594, -0.028, 16.552], [2.109, 9.203, 19.403], [4.182, 8.087, 21.679], [8.746, 2.597, 17.332], [9.425, 6.683, 22.166], [2.471, 10.272, 12.258], [0.14, 9.188, 14.962], [0.151, 3.946, 13.768], [5.769, 7.726, 14.654], [9.547, 4.877, 17.383], [9.554, 9.434, 20.107], [7.531, 1.378, 14.363], [3.805, 9.443, 13.801], [1.682, 4.233, 13.99], [-0.142, 3.724, 12.32], [8.329, 8.375, 20.196], [3.887, 7.043, 17.937], [7.464, 4.619, 18.421], [5.693, 5.873, 16.143], [2.78, 4.743, 12.07], [6.676, 6.624, 18.208], [4.656, 4.551, 18.286], [10.02, 3.632, 15.141], [7.511, 4.532, 13.136], [7.694, 9.261, 14.183]]}, "run_times": ["melt and quench of 2 cells with the learned potential PET-MAD, 64 runs (164 atoms): 2,115 to 5,025 s each on 4 vCPUs (AMD EPYC, Intel Xeon).", "r²SCAN relaxation, 128 runs (164 atoms): 393 to 2,494 s each on 16 vCPUs (AMD EPYC, Intel Xeon).", "HSE06 single point, 4 runs (164 atoms): 397 to 763 s each on 16 vCPUs (AMD EPYC)."]}